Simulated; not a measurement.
{"formula": "CrCo2ZnN", "space_group": "P4/mmm", "property": "plasma frequency and Fermi velocity", "method": {"name": "r²SCAN", "program": "The DFT code and BoltzTraP2 26.3.1", "known_error": "In our tests on 28 metals, its plasma frequencies missed the measured ones by 13% in the median and were mostly too high, most of all in the magnets Fe and FeSn, at 1.7 and 2.6 times the measured."}, "notes": ["BoltzTraP2 interpolated the bands from 336 irreducible k-points. The sums over the Fermi surface are at 300 K, without spin–orbit coupling. The plasma frequency is Drude's, unscreened. All electrons are taken to have one mean free path λ, which isn't calculated. Correlations that make electrons heavier are left out.", "These are the figures of the magnetic order that is given, and can change much with that order.", "The remaining notes are on the crystal's structure and ground state.", "r²SCAN can give a metal moments that are too large, or that the real one lacks, and can choose the wrong order.", "r²SCAN puts the magnetic metals Cr, Fe and Co too low in energy beside many of their compounds, so this crystal's energy above the hull may be too high."], "values": {"plasma_frequency_eV": 3.0, "rms_fermi_velocity_1e5_m_per_s": 2.77, "resistivity_times_mean_free_path_1e-16_ohm_m2": 17.7, "lowest_plasma_frequency_eV": 2.28, "highest_plasma_frequency_eV": 4.08, "resistivity_times_mean_free_path_along_best_axis_1e-16_ohm_m2": 9.07, "resistivity_times_mean_free_path_along_worst_axis_1e-16_ohm_m2": 33.7, "spin_polarisation_of_current_percent": 16}, "structure": {"cell": {"a": 3.758, "c": 3.78}, "sites": [["Cr", "1a", 0, 0, 0], ["Co", "2e", 0, 0.5, 0.5], ["Zn", "1c", 0.5, 0.5, 0], ["N", "1b", 0, 0, 0.5]], "relaxed_in": "r²SCAN", "starting_structure": "a calculated one from the Alexandria database"}, "ground_state": {"method": "r²SCAN", "program": "dft", "energy_above_hull_meV_per_atom": 258, "magnetic_order": "ferromagnetic"}, "notes_on_the_results": {"notes": ["The plasma frequency is 2.28 eV in the ab plane and 4.08 along c, with a root mean square of 3.00.", "The resistivity times λ is 33.7 × 10⁻¹⁶ Ω m² in the ab plane and 9.07 along c, with a harmonic mean of 17.7.", "The mean plasma frequency is 2.29 eV for the majority spin and 1.94 eV for the minority spin, which add in squares. In these sums the two spins have 0.33 and 0.15 states per eV and atom, with root-mean-square velocities of 2.54 and 3.23 × 10⁵ m/s. With one relaxation time, the current's spin polarisation is 16%, in favour of the majority spin."]}, "run_times": {"this_property": ["r²SCAN single point with band energies (5 atoms, 1,600 k-points, bands at 135 k-points, spin-polarised): 20 s on 4 vCPUs (AMD EPYC).", "r²SCAN single point with band energies, 2 runs (5 atoms, 1,600 k-points, spin-polarised): 8 s (bands at 336 k-points) and 12 s (bands at 320 k-points) on 16 vCPUs (AMD EPYC).", "BoltzTraP2, band interpolation and Boltzmann transport, 2 runs (5 atoms, 8 bands): 5 s (336 irreducible k-points) and 6 s (135 irreducible k-points) on 4 vCPUs (AMD EPYC).", "Together these used 7.4 vCPU-minutes."]}}